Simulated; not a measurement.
{"formula": "CaGa2Te4", "space_group": "Cccm", "property": "electronic permittivity and Born charges", "method": {"name": "HSE06 perturbation theory, with the ions held, on the structure from r²SCAN+rVV10", "program": "dft", "known_error": "In our tests of HSE06 on 19 crystals without moments, the electronic permittivity was typically 2% from the measured one, and at worst 35% too low."}, "notes": ["The structure's stability wasn't tested in HSE06.", "The values leave out spin–orbit coupling.", "The remaining notes are on the crystal's structure and ground state.", "Without spin–orbit coupling, a narrow gap in r²SCAN+rVV10 of a compound of Sb, Te, Hg or Tl can be too wide as well as too narrow."], "caution": "Some of these results are doubtful; see the notes after them.", "structure": {"cell": {"a": 6.717, "b": 11.368, "c": 11.401}, "sites": [["Ca", "4a", 0, 0, 0.25], ["Ga", "8l", 0.0018, 0.2611, 0], ["Te", "8k", 0.25, 0.25, 0.1786], ["Te", "8l", 0.2323, 0.9277, 0]], "relaxed_in": "r²SCAN+rVV10", "starting_structure": "a calculated one, made by putting other elements into a structure from the Materials Project or the Crystallography Open Database and relaxing it with the learned potential PET-OMat"}, "values": {"electronic_permittivity": null, "refractive_index": null, "principal_refractive_indices": null, "birefringence": null, "reflectance_below_the_gap": null, "electronic_polarisability_Å3_per_formula_unit": null, "electronic_permittivity_tensor": null, "born_charges_e": null}, "ground_state": {"method": "r²SCAN+rVV10", "program": "dft", "energy_above_hull_meV_per_atom": 22, "magnetic_order": "none"}, "notes_on_the_results": {"notes": ["Those differ slightly, which adds to the error of any difference between the runs, and can by itself fail a check.", "The numbers that follow are only as calculated, and are too unsure to count as results. The response to a field didn't converge with the k-points of our usual mesh, and no finer one was run.", "Electronic permittivity ε∞, with the ions held: 9.70 along a, 7.45 along b and 7.19 along c, with a mean of 8.11. Well below the gap and above the vibrations, the mean gives a refractive index of 2.848, and the birefringence is 0.432.", "Born charges in e, as means over directions: Ca +2.76 (principal values +2.03, +3.12 and +3.12), Ga +2.79 (principal values +2.28, +2.32 and +3.76), Te1 −2.08 (principal values −2.53, −2.13 and −1.57), Te2 −2.09 (principal values −2.57, −1.99 and −1.71).", "Where the gap without exact exchange is narrow or closed, as it is here, HSE06's electronic permittivity can be far off."]}, "run_times": {"this_property": ["HSE06 single point (14 atoms, 24 k-points): 25 s on 16 vCPUs (AMD EPYC).", "HSE06 DFPT permittivity and Born charges with their ground state (14 atoms, 24 k-points): 26 min on 32 vCPUs (AMD EPYC).", "r²SCAN DFPT permittivity and Born charges with their ground state (14 atoms, 24 k-points): 2.4 min on 16 vCPUs (AMD EPYC).", "r²SCAN DFPT permittivity and Born charges with their ground state (14 atoms, 108 k-points, 256-point k-mesh for the density and further k-points of its own for the field's response): 84 s on 16 vCPUs (AMD EPYC).", "Together these used 15 vCPU-hours."]}}